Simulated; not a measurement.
{"formula": "ScAg", "space_group": "Pm-3m", "property": "relaxed structure and ground state", "method": {"name": "revPBE", "program": "dft", "in_general": "The crystal is relaxed with density functional theory in a plane-wave PAW code, using revPBE, a GGA functional, with spin. DFT starts from a learned potential's guess (PET-MAD or PET-OMat) where that lies near the starting structure, and from the starting structure too where the guess goes far. A few collinear magnetic orders are tried wherever a moment survives, and the relaxation keeps the starting symmetry unless such an order lowers it. All this is at 0 K, for perfectly ordered crystals, without zero-point energy, spin–orbit coupling, a Hubbard U or long-range dispersion forces."}, "values": {"volume_Å3_per_atom": 20.84, "density_g_per_cm3": 6.09, "formation_energy_eV_per_atom": -0.276, "band_gap_eV": 0.0, "magnetic_order": "none"}, "structure": {"cell": {"a": 3.467}, "sites": [["Sc", "1a", 0, 0, 0], ["Ag", "1b", 0.5, 0.5, 0.5]], "relaxed_in": "revPBE", "starting_structure": "a measured one from the Crystallography Open Database", "before_relaxation": {"space_group": "Pm-3m", "cell": {"a": 3.412}, "sites": [["Sc", "1a", 0, 0, 0], ["Ag", "1b", 0.5, 0.5, 0.5]]}}, "measured": ["Measured at an unlisted temperature: a = 3.412 Å (Transactions of the Metallurgical Society of AIME 224, 1082, 1962; COD 1509537). The relaxed volume is 4.9% larger."], "notes_on_the_results": {"notes": ["Relaxed ScAg: space group Pm-3m, 2 atoms in the primitive cell, 20.84 Å³ per atom, 6.09 g/cm³", "Neighbours: Sc has 8 Ag at 3.00 Å and 6 Sc at 3.47 Å. Ag has 8 Sc at 3.00 Å and 6 Ag at 3.47 Å.", "Formation energy: −0.276 eV per atom, from hcp Sc (space group P6_3/mmc, ferromagnetic in revPBE, unlike the real metal) and fcc Ag (space group Fm-3m).", "Magnetism: no moments. No lower state came from starting with parallel or opposed spins.", "Band gap (revPBE): none, so it is a metal. The density of states at the Fermi level, averaged over about 0.1 eV, is 0.78 per eV per atom."]}, "run_times": {"this_calculation": ["revPBE single point, 13 runs: from 2 s (2 atoms, 1,372 k-points, light settings) to 9 s (4 atoms, 864 k-points, spin-polarised, light settings) on 4 vCPUs, summing to 59 s.", "revPBE relaxation, 2 runs (2 atoms, 4 steps): 5 s (2,916 k-points) and 9 s (5,324 k-points) on 4 vCPUs.", "revPBE single point with band energies (2 atoms, 11×11×11 k-mesh, bands at 190 k-points): 4 s on 4 vCPUs (AMD EPYC).", "Together these used 5.1 vCPU-minutes."]}}